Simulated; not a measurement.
{"formula": "Y8GeP3Te4", "space_group": "R-3m", "property": "electric field gradients and quadrupole couplings", "method": {"name": "r²SCAN+rVV10", "program": "dft", "known_error": "In our tests on 74 crystals, 83 quadrupole couplings of various elements lay typically 10% from the measured ones, and within 25% four times in five, though small ones can be far off."}, "notes": ["The gradients are for atoms at rest. Vzz is the tensor's principal value of largest size. A coupling is the size of eQVzz/h, for the isotope's tabulated quadrupole moment Q (Stone, IAEA, INDC(NDS)-0833, 2021). A site's number counts its element's sites in the structure's order.", "Spin–orbit coupling is left out, which can move the gradients at and beside Te. In our tests it moved some heavy elements' by next to nothing, and Bi's in Bi₂Se₃ by over half."], "caution": "Some of these results are doubtful; see the notes after them.", "values": {"sites": {"Y1": {"Vzz_1e21_V_per_m2": 0.37, "asymmetry": 0.0}, "Y2": {"Vzz_1e21_V_per_m2": -1.5, "asymmetry": 0.17}, "Ge": {"Vzz_1e21_V_per_m2": 0.78, "asymmetry": 0.0, "Vzz_axis": "along c", "isotope": "73Ge", "quadrupole_coupling_size_MHz": 3.69, "highest_NQR_line_MHz": 0.616}, "P": {"Vzz_1e21_V_per_m2": -0.44, "asymmetry": 0.64}, "Te1": {"Vzz_1e21_V_per_m2": 4.41, "asymmetry": 0.0}, "Te2": {"Vzz_1e21_V_per_m2": 3.77, "asymmetry": 0.26}}}, "structure": {"cell": {"a": 8.277, "c": 21.089}, "sites": [["Y", "6c", 0, 0, 0.2627], ["Y", "18h", 0.1659, 0.8341, 0.5951], ["Ge", "3a", 0, 0, 0], ["P", "9e", 0.5, 0, 0], ["Te", "3b", 0, 0, 0.5], ["Te", "9d", 0.5, 0, 0.5]], "relaxed_in": "r²SCAN+rVV10", "starting_structure": "a calculated one from the Alexandria database"}, "ground_state": {"method": "r²SCAN+rVV10", "program": "dft", "energy_above_hull_meV_per_atom": 9, "magnetic_order": "none"}, "notes_on_the_results": {"notes": ["At Ge, a coarser mesh of k-points changes the gradient by 6%.", "By Löwdin's projections, Ge's p orbital along the axis of Vzz holds 1.16 electrons, and the two across it 1.14 each on average. These counts move charge from anions to cations, so they compare only between sites with like neighbours, and to about 0.03 electron. In our tests an imbalance of under 0.2 electron followed the gradient poorly.", "At Y1, Y2, P, Te1 and Te2, a coarser mesh of k-points may change the gradient by up to a quarter, or by 0.04 × 10²¹ V/m² where it is small."]}, "run_times": {"this_property": ["r²SCAN+rVV10 single point with electric field gradients, 2 runs (16 atoms): 15 s (6×6×6 k-mesh) and 17 s (448 k-points) on 16 vCPUs (AMD EPYC).", "r²SCAN+rVV10 single point (16 atoms, 8×8×8 k-mesh): 31 s on 16 vCPUs (AMD EPYC).", "Together these used 17 vCPU-minutes."]}}